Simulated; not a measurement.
{"formula": "C9H14BrN", "space_group": "P2_1", "property": "relaxed structure and formation energy", "method": {"name": "r²SCAN+rVV10", "program": "dft", "known_error": "On molecular and organic crystals with hydrogen in our tests, none with a Hubbard U, it put 14 formation energies 0.1 eV per atom below their measured enthalpies, and made volumes 5% too small, on average. Its competing phases and elements may have used any of our builds. Put on one zero, their energies agreed within 0.13 meV per atom in nine of ten, but about one magnetic run in fifty ended in another state."}, "notes": ["The hull is built from a list of measured and predicted phases of these elements, in the same method. Most of those were relaxed by a learned potential and then loosely by DFT, which in a few left the potential's cell as it was.", "The formation energy leaves out zero-point energy, which matters with so much hydrogen, and in our tests those of compounds rich in N–H bonds lay 0.06 to 0.19 eV per atom below their measured enthalpies.", "The cohesive energy is relative to free atoms, and not to free molecules.", "An organic compound can lie far above the hull and still keep, since its bonds change only over high barriers.", "The groups are judged by their atoms' distances, and leave out bonds to metals.", "A label such as C1 counts that element's sites, in the structure's order.", "The formation energy is relative to graphite, H₂ molecules, N₂ molecules and solid Br₂.", "Our list of phases has no other structure of this formula, so none was compared.", "In a crystal of molecules, the gap in r²SCAN+rVV10 was typically 35 to 45% narrower than by G₀W₀ in our tests."], "values": {"formation_energy_eV_per_atom": -0.174, "energy_above_hull_meV_per_atom": 99, "cohesive_energy_eV_per_atom": 4.51, "band_gap_eV": 4.34, "gap_is_direct": false, "least_direct_gap_eV": 4.44, "density_g_per_cm3": 1.51, "volume_Å3_per_atom": 9.53, "magnetic_order": "none", "covalent_groups_of_non_metals_per_formula_unit": {"C9H14N": 1}, "dimensions_of_bonding": 0, "is_polar": true, "nearest_neighbours_Å": {"H–N": 1.03, "C–H": 1.08, "C–C": 1.39, "H–Br": 2.23}, "neighbours": {"C1": "2 H at 1.09 Å (107° apart) and 2 C at 1.50 and 1.53 Å (C–C–C 112°)", "C2, C5, C7, C8 and C9": "1 H at 1.08 to 1.09 Å and 2 C at 1.39 to 1.40 Å (C–C–C 120 to 121°)", "C3": "3 H at 1.09 Å and 1 C at 1.51 Å", "C4": "3 C (1 at 1.39, 1 at 1.40 and 1 at 1.50 Å)", "C6": "1 H at 1.09 Å, 1 N at 1.50 Å and 2 C at 1.51 and 1.53 Å", "H1, H2, H4, H5, H7, H8, H10, H11, H12, H13 and H14": "1 C at 1.08 to 1.09 Å", "H3 and H6": "1 N at 1.03 to 1.04 Å, facing 1 Br at 2.36 to 2.37 Å (N–H···Br 148 to 157°)", "H9": "1 N at 1.04 Å, facing 1 Br at 2.23 Å (N–H···Br 165°)", "N": "3 H (1 at 1.03 and 2 at 1.04 Å) and 1 C at 1.50 Å", "Br": "1 H at 2.23 Å"}, "lowest_mixture_of_other_formulas": [{"formula": "CH4", "space_group": "I-43m", "share_of_atoms": 0.5, "formation_energy_eV_per_atom": -0.258, "structure_is_from": "the Materials Project"}, {"formula": "C", "share_of_atoms": 0.26}, {"formula": "NH4Br", "space_group": "P-43m", "share_of_atoms": 0.24, "formation_energy_eV_per_atom": -0.6, "structure_is_from": "the Materials Project"}], "energy_above_that_mixture_meV_per_atom": 99}, "structure": {"cell": {"a": 5.161, "b": 8.126, "c": 11.404, "beta": 95.23}, "sites": [["C", "2a", -0.0005, 0, 0.2576], ["C", "2a", 0.0155, 0.0856, 0.4714], ["C", "2a", 0.0956, 0.2907, 0.1897], ["C", "2a", 0.1233, -0.001, 0.3822], ["C", "2a", 0.133, 0.0824, 0.5861], ["C", "2a", 0.1509, 0.1086, 0.1782], ["C", "2a", 0.3519, 0.9095, 0.4098], ["C", "2a", 0.3608, 0.9934, 0.6129], ["C", "2a", 0.4695, 0.9066, 0.5243], ["H", "2a", -0.005, 0.8744, 0.2228], ["H", "2a", 0.0456, 0.1495, 0.6547], ["H", "2a", 0.1007, 0.5802, 0.9786], ["H", "2a", 0.1087, 0.817, 0.8383], ["H", "2a", 0.1624, 0.6551, 0.5486], ["H", "2a", 0.1378, 0.9339, 0.0453], ["H", "2a", 0.1307, 0.3277, 0.2816], ["H", "2a", 0.2022, 0.5426, 0.7454], ["H", "2a", 0.2119, 0.1196, -0.0003], ["H", "2a", 0.2207, 0.3647, 0.1381], ["H", "2a", 0.3588, 0.0838, 0.197], ["H", "2a", 0.3544, 0.3352, 0.4567], ["H", "2a", 0.4358, 0.8395, 0.3413], ["H", "2a", 0.4527, 0.9934, 0.7023], ["N", "2a", 0.0906, 0.0568, 0.0527], ["Br", "2a", 0.447, 0.7207, 0.0838]], "relaxed_in": "r²SCAN+rVV10", "before_relaxation": {"source": "a measured one from the Crystallography Open Database", "space_group": "P2_1", "cell": {"a": 5.237, "b": 8.426, "c": 11.39, "beta": 94.08}, "sites": [["C", "2a", 0.0097, 0, 0.2564], ["C", "2a", 0.0187, 0.0877, 0.4703], ["C", "2a", 0.119, 0.2796, 0.1887], ["C", "2a", 0.1258, 0, 0.3816], ["C", "2a", 0.1311, 0.0866, 0.5844], ["C", "2a", 0.1679, 0.1028, 0.1773], ["C", "2a", 0.3463, 0.9116, 0.4106], ["C", "2a", 0.3511, 0.9989, 0.6123], ["C", "2a", 0.4585, 0.9106, 0.525], ["H", "2a", 0.0024, 0.8899, 0.226], ["H", "2a", 0.0567, 0.1464, 0.6439], ["H", "2a", 0.058, 0.5732, 0.976], ["H", "2a", 0.06, 0.8027, 0.8364], ["H", "2a", 0.132, 0.6483, 0.5478], ["H", "2a", 0.149, 0.9582, 0.042], ["H", "2a", 0.1541, 0.312, 0.2709], ["H", "2a", 0.1674, 0.5414, 0.7454], ["H", "2a", 0.224, 0.1012, 0.001], ["H", "2a", 0.2315, 0.3382, 0.1389], ["H", "2a", 0.3533, 0.0826, 0.1994], ["H", "2a", 0.3915, 0.3496, 0.4565], ["H", "2a", 0.4208, 0.8511, 0.3514], ["H", "2a", 0.4281, 0.9991, 0.6903], ["N", "2a", 0.1129, 0.0541, 0.0511], ["Br", "2a", 0.4153, 0.7103, 0.082]]}}, "measured": ["Measured at 100 K: a = 5.237 Å, b = 8.426 Å, c = 11.390 Å and β = 94.08° (Dennany et al., Acta Crystallographica C, 2015; COD 2020111). The relaxed volume is 5.0% smaller. In the measured cell, the relaxed fractional coordinates put every atom but H within 0.19 Å of its measured place, and every H within 0.28 Å. A measured place of H is often rough, above all where it was found with X-rays, which hardly see H and put it too near the atom that it is bonded to."], "notes_on_the_results": {"notes": ["DFT reaches this structure both by itself and after a learned potential has taken the relaxation's first steps. No distortion of lower symmetry was looked for, except any that an order of spins or orbitals brings, so the crystal may be unstable against one.", "Its volume ends 5% smaller than in the measured structure from which it began. The calculation leaves out thermal and zero-point expansion.", "The strongest bonds, judged by their lengths, form separate C₉H₁₄N groups and single Br atoms, and the shortest contact between those is H–H at 2.21 Å. That joins two of one kind of part, and not parts of different kinds. Between atoms other than H it is N–Br at 3.25 Å.", "No moments survive from a start with parallel spins.", "The band gap is indirect, from a point near k = (0.5, 0.39, 0) to Γ. The least direct gap lies at the zone-boundary point k = (0, 0, 0.5). Here k is in the reciprocal axes of the conventional cell."]}, "run_times": {"relaxation_and_ground_state": ["The learned potential PET-MAD, first guess at the structure, which DFT may not use (50 atoms): 38 s on 4 vCPUs (AMD EPYC).", "r²SCAN+rVV10 single point, 2 runs (50 atoms, 24 k-points, spin-polarised): 14 to 19 s each on 16 vCPUs (AMD EPYC).", "r²SCAN+rVV10 relaxation, 4 runs (50 atoms): from 9 s (24 k-points, 2 steps) to 32 s (24 k-points, 13 steps) on 16 vCPUs (AMD EPYC), summing to 88 s.", "r²SCAN+rVV10 single point with band energies, 3 runs (50 atoms, 24 k-points): from 10 s (bands at 9 k-points) to 21 s (bands at 61 k-points) on 16 vCPUs (AMD EPYC), summing to 48 s.", "Together these used 48 vCPU-minutes."]}}